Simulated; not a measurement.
{"formula": "Mg5AgGa2", "space_group": "Pbam", "property": "electric field gradients and quadrupole couplings", "method": {"name": "r²SCAN", "program": "dft", "known_error": "In our tests on 74 crystals, 83 quadrupole couplings of various elements lay typically 10% from the measured ones, and within 25% four times in five, though small ones can be far off."}, "notes": ["The gradients are for atoms at rest. Vzz is the tensor's principal value of largest size. A coupling is the size of eQVzz/h, for the isotope's tabulated quadrupole moment Q (Stone, IAEA, INDC(NDS)-0833, 2021). A site's number counts its element's sites in the structure's order."], "caution": "Some of these results are doubtful; see the notes after them.", "values": {"sites": {"Mg1": {"Vzz_1e21_V_per_m2": 0.28, "asymmetry": 0.17, "isotope": "25Mg", "quadrupole_coupling_size_MHz": 1.37, "highest_NQR_line_MHz": 0.408}, "Mg2": {"Vzz_1e21_V_per_m2": 0.1, "asymmetry": 0.26, "isotope": "25Mg", "quadrupole_coupling_size_MHz": 0.476, "highest_NQR_line_MHz": 0.141}, "Mg3": {"Vzz_1e21_V_per_m2": 0.56, "asymmetry": 0.62, "isotope": "25Mg", "quadrupole_coupling_size_MHz": 2.69, "highest_NQR_line_MHz": 0.757}, "Ag": {"Vzz_1e21_V_per_m2": -2.47, "asymmetry": 0.67}, "Ga": {"Vzz_1e21_V_per_m2": 3.47, "asymmetry": 0.52, "Vzz_axis": "at 86° to its shortest bond (to Mg)", "isotope": "69Ga", "quadrupole_coupling_size_MHz": 14.4, "highest_NQR_line_MHz": 7.49}}}, "structure": {"cell": {"a": 5.93, "b": 11.574, "c": 4.502}, "sites": [["Mg", "2a", 0, 0, 0], ["Mg", "4g", 0.1063, 0.2631, 0], ["Mg", "4h", 0.1779, 0.6074, 0.5], ["Ag", "2c", 0, 0.5, 0], ["Ga", "4h", 0.1599, 0.8597, 0.5]], "relaxed_in": "r²SCAN", "starting_structure": "a calculated one from the Alexandria database"}, "ground_state": {"method": "r²SCAN", "program": "dft", "energy_above_hull_meV_per_atom": 43, "magnetic_order": "none"}, "notes_on_the_results": {"notes": ["By Löwdin's projections, Ga's p orbital along the axis of Vzz holds 1.08 electrons, and the two across it 1.16 each on average. These counts move charge from anions to cations, so they compare only between sites with like neighbours, and to about 0.03 electron. In our tests an imbalance of under 0.2 electron followed the gradient poorly.", "At Mg1, Mg2, Mg3 and Ag, a coarser mesh of k-points may change the gradient by up to a quarter, or by 0.04 × 10²¹ V/m² where it is small."]}, "run_times": {"this_property": ["r²SCAN single point with electric field gradients, 2 runs (16 atoms): 15 s (288 k-points) and 21 s (616 k-points) on 16 vCPUs (AMD EPYC).", "r²SCAN single point (16 atoms, 288 k-points): 18 s on 16 vCPUs (AMD EPYC).", "Together these used 14 vCPU-minutes."]}}